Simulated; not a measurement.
{"formula": "C16H23N3O5", "space_group": "P1", "property": "orbital make-up of the electronic states", "method": {"name": "r²SCAN+rVV10, with Löwdin's projections of the states", "program": "our DFT code", "known_error": "In our tests on 61 crystals, our DFT code and VASP agreed within 0.05 eV on a centre and 1 point on a share nine times in ten, but another choice of orbitals often changes a share by 10 to 60% of itself, and typically moves a centre by 0.1 eV, or by 0.3 for an early metal's d and 0.7 for a metal's p."}, "notes": ["Our DFT code projects the states on free atoms' orbitals, made orthogonal by Löwdin's method, and our own script averages over energy, so counts and shares are approximate.", "A shell's centre is the mean energy of the middle 80% of its filled states, over all its element's atoms, and its marks are the means around their 10% and 90% points. Its count includes its share of the bonds, so a formally empty shell has one too.", "Energies are from the valence-band top, and states are counted down to −12 eV. A shell may have gaps between its marks, so its centre is a mean and needn't be a level. Weight in a distant band can pull a mark far out, and the centre too.", "The shares of the highest filled and the lowest empty state are means over any states that are degenerate with them. Those within 0.3 eV can differ, since a flatter band nearby can outweigh that state.", "The rest of the states lies in shells that aren't named, such as most elements' outer s, or in no orbital, as between the atoms.", "The remaining notes are on the crystal's structure and ground state.", "In a crystal of molecules, the gap in r²SCAN+rVV10 was typically 35 to 45% narrower than by G₀W₀ in our tests."], "caution": "Some of these results are doubtful; see the notes after them.", "values": {"filled_shells": {"C 2p": {"electrons_per_atom": 2.7, "centre_eV": -5.4, "lower_mark_eV": -9.3, "upper_mark_eV": -2.1}, "H 1s": {"electrons_per_atom": 0.6, "centre_eV": -5.75, "lower_mark_eV": -10.0, "upper_mark_eV": -3.0}, "O 2p": {"electrons_per_atom": 4.5, "centre_eV": -4.13, "lower_mark_eV": -8.4, "upper_mark_eV": -1.2}, "N 2p": {"electrons_per_atom": 3.6, "centre_eV": -5.41, "lower_mark_eV": -10.3, "upper_mark_eV": -0.8}}, "shares_within_0.3_eV_of_the_valence_band_top_percent": {"C 2p": 48, "N 2p": 31, "O 2p": 19, "H 1s": 1, "the rest": 1}, "shares_within_0.3_eV_of_the_conduction_band_bottom_percent": {"C 2p": 67, "N 2p": 19, "O 2p": 8, "H 1s": 1, "the rest": 4}, "shares_of_the_highest_filled_state_percent": {"C 2p": 41, "N 2p": 37, "O 2p": 19, "H 1s": 1, "the rest": 1}, "shares_of_the_lowest_empty_state_percent": {"C 2p": 67, "N 2p": 19, "O 2p": 8, "H 1s": 2, "the rest": 5}}, "structure": {"cell": {"a": 5.285, "b": 5.594, "c": 14.055, "alpha": 80.27, "beta": 83.21, "gamma": 76.45}, "sites": [["C", "1a", 0, 0, 0], ["C", "1a", 0.007, 0.8815, 0.6069], ["C", "1a", 0.1087, 0.1661, 0.0522], ["C", "1a", 0.1461, 0.0897, 0.7227], ["C", "1a", 0.2122, 0.6768, 0.629], ["C", "1a", 0.2197, 0.8561, 0.1953], ["C", "1a", 0.2803, 0.3101, 0.9819], ["C", "1a", 0.3469, 0.8823, 0.7454], ["C", "1a", 0.3586, 0.3128, 0.32], ["C", "1a", 0.3804, 0.6752, 0.6978], ["C", "1a", 0.393, 0.5673, 0.3344], ["C", "1a", 0.6299, 0.5283, 0.3923], ["C", "1a", 0.7063, 0.6931, 0.8394], ["C", "1a", 0.8155, 0.882, 0.541], ["C", "1a", 0.8949, 0.3415, 0.1045], ["C", "1a", 0.9798, 0.089, 0.6539], ["H", "1a", 0.1266, 0.2492, 0.7594], ["H", "1a", 0.1061, 0.2324, 0.4242], ["H", "1a", 0.1594, 0.8657, 0.969], ["H", "1a", 0.1643, 0.4348, 0.9268], ["H", "1a", 0.2036, 0.3372, 0.272], ["H", "1a", 0.236, 0.5162, 0.5924], ["H", "1a", 0.2179, 0.6565, 0.3759], ["H", "1a", 0.3666, 0.4206, 0.0207], ["H", "1a", 0.4351, 0.1827, 0.9456], ["H", "1a", 0.5354, 0.5136, 0.7145], ["H", "1a", 0.4898, 0.8792, 0.4322], ["H", "1a", 0.5409, 0.208, 0.2884], ["H", "1a", 0.6054, 0.7714, 0.2225], ["H", "1a", 0.6322, 0.5252, 0.8664], ["H", "1a", 0.6532, 0.0437, 0.5327], ["H", "1a", 0.7963, 0.7434, 0.8966], ["H", "1a", 0.766, 0.241, 0.1528], ["H", "1a", 0.7786, 0.4726, 0.051], ["H", "1a", 0.8502, 0.661, 0.7777], ["H", "1a", 0.8268, 0.2518, 0.6348], ["H", "1a", 0.8675, 0.9034, 0.0484], ["H", "1a", 0.8929, 0.1146, 0.9404], ["H", "1a", 0.9778, 0.449, 0.1458], ["O", "1a", -0.0037, 0.8288, 0.2177], ["O", "1a", 0.2965, 0.0132, 0.1195], ["O", "1a", 0.2964, 0.1778, 0.4114], ["O", "1a", 0.4992, 0.8996, 0.8139], ["O", "1a", 0.7979, 0.3341, 0.3948], ["N", "1a", 0.4289, 0.7291, 0.2436], ["N", "1a", 0.6339, 0.7169, 0.4397], ["N", "1a", 0.8337, 0.6969, 0.4955]], "relaxed_in": "r²SCAN+rVV10", "starting_structure": "a measured one from the Crystallography Open Database"}, "ground_state": {"method": "r²SCAN+rVV10", "program": "our DFT code", "energy_above_hull_meV_per_atom": 186, "magnetic_order": "none"}, "notes_on_the_results": {"notes": ["What a shell has below the lowest energy that is counted, as in the 2s bands of N, O and F, is left out, so its count can be short. That limit may run through a band here, so the marks and centres of N 2p may depend on it."]}, "run_times": {"this_property": ["Our DFT code, r²SCAN+rVV10 single point with density of states (47 atoms, 75 k-points, 484-point k-mesh for the density of states): 4.2 min on 16 vCPUs (Intel Xeon)."]}}